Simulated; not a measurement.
{"material": "amorphous SiO₂/largely crystalline HfO₂ with an oxide layer of 50% Ca and 50% Nb, at 3.6×10¹⁴ cations/cm²", "family": "thinner and thicker dipole layers between amorphous silica and largely crystalline hafnia", "design": {"dopant": "Ca", "codopant": "Nb", "share": 50, "cations": 4}, "added_cations_1e14_per_cm2": {"Ca": 1.81, "Nb": 1.81}, "method": "Learned potentials made this structure. NEP89 quenched the two films, and PET-MAD relaxed them, and then, with every mass set to 25 u, melted the middle of the stack at 5000 K, held it at 3200 K for 4.5 ps, cooled it to 1400 K in 9 ps and then to 100 K, and relaxed it. r²SCAN at 500 eV (PAW, Γ point, dipole correction) then relaxed it for up to 12 steps, towards 0.12 eV/Å. Atoms tagged 0 stayed where the potentials put them, and those tagged 2 moved as one body. The undoped stacks' and crystalline oxides' values were calculated beforehand in the DFT code, with the same PAW files. A threshold shift is the vacuum step of a blank, which is the same stack with a layer of HfO₂, less this stack's. The blank's layer has as many cations as this one. What HSE06 adds to the blank is taken from a blank with eight. No cell was tested for whether bonds still join the silica to the hafnia.", "check_against_measurements": "At this dose the method failed its check. With La, Al and Y, mean shifts from the blank were 0.165 V off, where predicting no shift gives 0.166, though the three came out in the measured order. From the stack with no layer, which wasn't the check's zero, they were 0.05 V off. The measured values were interpolated or scaled from other doses, and the other elements and quantities are unchecked at this one. No measured shift was compared for Ca. No measured shift was compared for Nb.", "limits": "There is no silicon channel, gate metal or fixed charge, and the layer was put at the interface by hand. The potentials have no explicit long-range electrostatics. PET-MAD's energies favour large dipoles more than r²SCAN's do, so it probably exaggerates differences between layers. The slab's free faces can set its gap. The melt's height is fixed by an assumed volume for each oxide, which the added thickness mostly repeats.", "note": "This is one small glass. Its step scatters from glass to glass by 0.6 to 1.2 V, depending on the layer, so only the mean of many is a prediction. A state's shares are as the DFT code divides it among the atoms, and another division would give other shares.", "zero_of_the_shifts": "The blank only adds HfO₂ to HfO₂, which should shift nothing, yet its vacuum step lies 0.21 ± 0.05 V from that of the stack with no layer, for an unknown cause. So the zero of these shifts is unsure by about that much, and those from the blank were mostly more negative than the measured ones.", "threshold_shift_of_all_cells_V": {"mean": -0.224, "standard_error": 0.067, "cells": 128, "mean_from_the_stack_with_no_layer": -0.011}, "r2SCAN": {"vacuum_step_hafnia_less_silica_eV": -1.53, "slab_gap_eV": 3.541, "highest_filled_state_shares": {"O": 0.94, "Si": 0.05, "Hf": 0.0, "Ca": 0.02, "Nb": 0.0}, "lowest_empty_state_shares": {"O": 0.3, "Si": 0.01, "Hf": 0.1, "Ca": 0.0, "Nb": 0.59}, "threshold_shift_V": 0.15, "largest_force_left_eV_per_angstrom": 0.112, "dopants": {"Ca": {"effective_coordination_number": 4.07, "oxygen_bond_angstrom": 2.332, "share_of_its_oxygens_on_Si": 0.43, "share_of_its_oxygens_on_Hf": 0.43}, "Nb": {"effective_coordination_number": 4.35, "oxygen_bond_angstrom": 1.893, "share_of_its_oxygens_on_Si": 0.3, "share_of_its_oxygens_on_Hf": 0.7}}, "Si_O_Si_bridges": 44, "oxygens_on_one_Si": 8, "O_O_bonds": 0}, "structure_from_the_learned_potentials": {"cell_angstrom": [10.5, 10.5, 28.0], "elements": "O O Si O O O O O O O Si O O O Si Si O O Si Si O O Si Si O O Si O Si Si O Si Si Si Si Si O Si Si O Si O Si O O O O O Si O O O O O O Si O O O O O O O Si O O Si O O O O O Hf O O Hf O O O O O Hf Hf Hf O Hf O O O O Hf O O O Hf O O Hf Hf O O O O O O O Hf O O O Hf Hf Hf O O O O O O O O Hf O O O Hf Hf Hf O Hf O Hf O O Hf O O O O Hf Hf Hf O O O Ca Nb O O O O O O Nb Ca", "tags": "01011101001011010000100101111100011100000000010100001111011111011111100021121221221111222221221111221121121221112112212122112112122221121122122111111111111", "positions_angstrom": [[8.918, 8.432, 8.351], [3.381, 7.467, 13.633], [9.775, 1.052, 7.117], [7.801, 10.09, 10.129], [9.711, 8.411, 10.902], [3.394, 0.541, 12.334], [4.837, 8.443, 7.949], [0.669, 7.073, 13.659], [6.283, 1.078, 8.565], [0.777, 1.049, 6.53], [4.901, 7.763, 13.083], [5.702, 6.305, 5.52], [0.976, 10.205, 10.313], [5.008, 6.582, 9.948], [7.134, 6.383, 6.393], [0.367, 9.356, 11.524], [3.78, 4.45, 5.266], [2.109, 9.531, 5.405], [1.842, 8.138, 6.246], [5.511, 2.351, 7.919], [10.44, 4.796, 14.551], [2.535, 3.349, 7.219], [4.111, 5.93, 5.916], [8.069, 3.838, 10.418], [6.579, 3.515, 7.696], [5.53, 0.678, 11.002], [0.598, 1.16, 9.812], [3.98, 3.83, 12.081], [10.347, 6.359, 14.843], [8.444, 8.599, 9.906], [4.159, 5.885, 7.54], [8.142, 3.76, 7.418], [2.794, 3.078, 8.788], [10.406, 3.157, 12.068], [2.662, 4.435, 11.471], [2.018, 7.192, 12.756], [8.94, 2.442, 6.818], [2.239, 0.499, 6.103], [9.228, 8.556, 6.76], [8.087, 7.658, 5.991], [5.133, 6.892, 8.383], [8.111, 5.044, 6.393], [3.501, 2.99, 5.955], [4.367, 2.756, 8.988], [4.866, 2.257, 6.445], [10.418, 1.985, 10.982], [2.849, 6.98, 5.597], [6.89, 4.887, 10.751], [3.508, 9.333, 8.278], [3.264, 0.193, 7.384], [6.653, 6.576, 7.935], [2.259, 8.384, 7.815], [7.391, 7.496, 10.457], [1.348, 3.784, 12.215], [2.363, 6.034, 11.726], [4.217, 10.205, 11.255], [0.204, 7.961, 6.303], [2.449, 4.261, 9.836], [7.49, 2.315, 10.517], [5.775, 6.547, 12.443], [4.81, 8.846, 11.903], [7.36, 1.098, 12.999], [8.663, 4.085, 8.929], [6.844, 0.887, 10.073], [3.604, 9.789, 9.813], [9.198, 4.114, 11.556], [6.305, 6.378, 10.916], [1.908, 1.815, 9.211], [10.269, 10.279, 12.708], [9.102, 10.183, 6.508], [2.8, 1.732, 5.172], [9.939, 0.973, 8.737], [10.312, 7.894, 22.401], [5.098, 10.241, 18.948], [8.491, 10.204, 19.144], [6.811, 2.646, 22.404], [10.099, 4.613, 17.062], [1.564, 3.939, 22.775], [3.312, 1.17, 21.014], [5.051, 4.495, 19.098], [10.31, 9.145, 20.818], [3.312, 2.644, 22.401], [5.02, 0.779, 16.931], [10.337, 8.96, 18.758], [0.604, 6.904, 16.206], [8.494, 5.996, 17.321], [8.562, 1.5, 22.828], [3.312, 6.421, 21.016], [6.813, 6.42, 21.015], [8.56, 9.189, 22.776], [8.562, 5.308, 21.303], [6.874, 9.893, 16.887], [10.313, 6.423, 21.012], [1.561, 1.498, 22.826], [1.655, 1.052, 17.543], [5.056, 7.743, 19.089], [3.647, 2.058, 17.683], [10.279, 3.594, 18.793], [3.312, 7.894, 22.403], [5.061, 1.498, 22.827], [1.64, 10.272, 19.183], [7.182, 4.613, 17.002], [10.311, 1.172, 21.015], [1.508, 1.775, 15.549], [5.711, 8.312, 14.36], [5.062, 6.748, 22.828], [7.285, 8.376, 15.468], [6.811, 9.144, 20.819], [10.311, 3.895, 20.821], [3.172, 10.11, 16.969], [6.701, 8.7, 18.7], [8.525, 0.996, 17.529], [6.813, 7.893, 22.402], [1.492, 7.747, 18.786], [10.306, 2.122, 17.365], [5.058, 3.939, 22.776], [8.558, 3.94, 22.778], [6.87, 7.314, 17.09], [6.812, 1.171, 21.016], [6.58, 1.932, 17.579], [8.564, 6.748, 22.828], [5.062, 0.058, 21.303], [8.836, 7.67, 18.528], [1.551, 2.531, 18.988], [3.311, 3.894, 20.818], [3.215, 3.739, 18.678], [6.866, 3.654, 18.66], [1.56, 0.059, 21.3], [2.747, 4.698, 16.966], [5.061, 5.309, 21.303], [5.061, 9.188, 22.776], [8.56, 0.06, 21.302], [6.811, 3.893, 20.82], [8.795, 6.811, 15.262], [3.419, 8.826, 18.661], [1.56, 9.189, 22.774], [10.337, 10.194, 17.226], [8.551, 5.02, 19.18], [3.312, 9.143, 20.818], [10.312, 2.644, 22.404], [10.418, 3.01, 15.475], [1.561, 5.309, 21.303], [1.56, 6.748, 22.828], [8.569, 2.45, 18.994], [1.552, 5.119, 19.14], [2.788, 0.17, 14.434], [8.878, 0.688, 13.765], [10.025, 2.424, 13.482], [1.7, 8.579, 12.004], [4.753, 1.068, 15.037], [8.774, 1.695, 15.496], [3.347, 7.359, 17.148], [8.604, 9.595, 14.695], [1.915, 6.312, 17.435], [5.102, 2.12, 12.905]]}, "structure_after_r2SCAN": {"cell_angstrom": [10.5, 10.5, 28.0], "elements": "O O Si O O O O O O O Si O O O Si Si O O Si Si O O Si Si O O Si O Si Si O Si Si Si Si Si O Si Si O Si O Si O O O O O Si O O O O O O Si O O O O O O O Si O O Si O O O O O Hf O O Hf O O O O O Hf Hf Hf O Hf O O O O Hf O O O Hf O O Hf Hf O O O O O O O Hf O O O Hf Hf Hf O O O O O O O O Hf O O O Hf Hf Hf O Hf O Hf O O Hf O O O O Hf Hf Hf O O O Ca Nb O O O O O O Nb Ca", "tags": "01011101001011010000100101111100011100000000010100001111011111011111100021121221221111222221221111221121121221112112212122112112122221121122122111111111111", "positions_angstrom": [[8.918, 8.432, 8.351], [3.422, 7.534, 13.638], [9.775, 1.052, 7.117], [7.802, 10.076, 10.128], [9.71, 8.374, 10.879], [3.442, 0.41, 12.401], [4.837, 8.443, 7.949], [0.747, 6.915, 13.652], [6.283, 1.078, 8.565], [0.777, 1.049, 6.53], [4.974, 7.722, 13.097], [5.702, 6.305, 5.52], [0.991, 10.173, 10.303], [5.008, 6.561, 9.944], [7.134, 6.383, 6.393], [0.395, 9.282, 11.492], [3.78, 4.45, 5.266], [2.109, 9.531, 5.405], [1.842, 8.138, 6.246], [5.511, 2.351, 7.919], [10.612, 4.608, 14.623], [2.535, 3.349, 7.219], [4.111, 5.93, 5.916], [8.085, 3.811, 10.426], [6.579, 3.515, 7.696], [5.543, 0.664, 11.013], [0.607, 1.135, 9.812], [3.974, 3.644, 12.081], [10.509, 6.175, 14.882], [8.435, 8.583, 9.899], [4.159, 5.885, 7.54], [8.142, 3.76, 7.418], [2.794, 3.078, 8.788], [10.414, 3.086, 12.109], [2.693, 4.338, 11.488], [2.084, 7.119, 12.753], [8.94, 2.442, 6.818], [2.239, 0.499, 6.103], [9.228, 8.556, 6.76], [8.087, 7.658, 5.991], [5.133, 6.892, 8.383], [8.111, 5.044, 6.393], [3.501, 2.99, 5.955], [4.367, 2.756, 8.988], [4.866, 2.257, 6.445], [10.433, 1.928, 11.009], [2.849, 6.98, 5.597], [6.908, 4.865, 10.74], [3.508, 9.333, 8.278], [3.264, 0.193, 7.384], [6.653, 6.576, 7.935], [2.259, 8.384, 7.815], [7.386, 7.479, 10.457], [1.335, 3.767, 12.214], [2.544, 5.944, 11.795], [4.266, 10.145, 11.271], [0.204, 7.961, 6.303], [2.452, 4.245, 9.851], [7.51, 2.288, 10.52], [5.774, 6.472, 12.434], [4.94, 8.813, 11.916], [7.427, 0.964, 13.054], [8.663, 4.085, 8.929], [6.848, 0.875, 10.07], [3.629, 9.749, 9.831], [9.193, 4.038, 11.602], [6.308, 6.348, 10.9], [1.911, 1.807, 9.21], [10.33, 10.168, 12.722], [9.102, 10.183, 6.508], [2.8, 1.732, 5.172], [9.939, 0.973, 8.737], [10.456, 7.568, 22.474], [5.234, 9.946, 19.019], [8.639, 9.933, 19.206], [6.956, 2.32, 22.476], [10.291, 4.438, 17.135], [1.709, 3.613, 22.848], [3.456, 0.845, 21.087], [5.192, 4.193, 19.171], [10.454, 8.819, 20.89], [3.456, 2.319, 22.474], [5.158, 0.497, 16.997], [10.479, 8.689, 18.827], [0.838, 6.725, 16.193], [8.62, 5.747, 17.38], [8.706, 1.174, 22.901], [3.456, 6.096, 21.089], [6.957, 6.095, 21.088], [8.704, 8.863, 22.848], [8.706, 4.982, 21.376], [7.017, 9.641, 16.945], [10.457, 6.097, 21.085], [1.705, 1.172, 22.899], [1.793, 0.782, 17.614], [5.219, 7.462, 19.153], [3.786, 1.778, 17.756], [10.44, 3.355, 18.85], [3.456, 7.569, 22.476], [5.206, 1.173, 22.9], [1.775, 9.98, 19.25], [7.326, 4.349, 17.068], [10.455, 0.846, 21.088], [1.641, 1.492, 15.587], [5.819, 8.162, 14.399], [5.207, 6.423, 22.9], [7.411, 8.158, 15.497], [6.955, 8.818, 20.892], [10.455, 3.57, 20.894], [3.317, 9.82, 17.051], [6.851, 8.432, 18.756], [8.682, 0.754, 17.59], [6.957, 7.568, 22.475], [1.61, 7.45, 18.838], [10.472, 1.911, 17.408], [5.202, 3.613, 22.849], [8.702, 3.615, 22.85], [7.026, 7.076, 17.124], [6.956, 0.846, 21.089], [6.715, 1.662, 17.655], [8.708, 6.422, 22.901], [5.206, -0.268, 21.376], [8.981, 7.395, 18.608], [1.692, 2.245, 19.063], [3.456, 3.569, 20.891], [3.357, 3.452, 18.74], [7.012, 3.376, 18.72], [1.705, -0.267, 21.373], [2.833, 4.382, 17.022], [5.206, 4.983, 21.376], [5.205, 8.863, 22.849], [8.704, -0.266, 21.376], [6.956, 3.568, 20.893], [8.962, 6.614, 15.33], [3.564, 8.526, 18.732], [1.704, 8.863, 22.847], [10.481, 9.956, 17.305], [8.69, 4.746, 19.239], [3.456, 8.817, 20.891], [10.456, 2.319, 22.476], [10.604, 2.788, 15.52], [1.705, 4.983, 21.376], [1.705, 6.422, 22.901], [8.731, 2.184, 19.041], [1.698, 4.828, 19.215], [2.922, -0.14, 14.501], [8.946, 0.542, 13.802], [10.081, 2.307, 13.521], [1.702, 8.441, 11.926], [4.851, 0.813, 15.122], [8.94, 1.494, 15.564], [3.505, 7.033, 17.252], [8.67, 9.434, 14.724], [2.039, 6.021, 17.482], [5.115, 1.995, 12.99]]}, "run_times": ["melt and quench of 2 cells with the learned potential PET-MAD, 64 runs (155 atoms): 2,238 to 5,243 s each on 4 vCPUs (AMD EPYC, Intel Xeon).", "r²SCAN relaxation, 128 runs (155 atoms): 98 to 640 s each on 16 vCPUs (AMD EPYC, Intel Xeon).", "HSE06 single point, 4 runs (155 atoms): 400 to 647 s each on 16 vCPUs (AMD EPYC)."]}